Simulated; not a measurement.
{"formula": "EuPt2", "space_group": "Fd-3m", "property": "surface energy and work function", "of": {"face": "(1 0 0)", "termination": "half a plane of Pt, with Eu at 0.97 Å beneath it as cut"}, "method": {"name": "r²SCAN on a slab", "program": "dft", "known_error": "In our r²SCAN tests on four faces of Fe and Ni, work functions were 0.25 to 1.0 eV too low, and Fe's mean surface energy matched measurement; other magnets' are untested."}, "notes": ["The slab was started in the crystal's magnetic order, and no other was tried at the face.", "The surface stress is rough: in our test on one face of a metal, it went from 0.8 to 1.9 N/m with the mesh and the thickness.", "The moments are sizes, for each element's outermost atoms, however deep those lie. Each is within a sphere whose radius is about 0.4 of its atom's shortest bond, so a change in that bond at the face changes the value by that alone.", "The cut leaves half of one plane on each side, and a face that ends in a whole plane can have very different values.", "The cut breaks 33.3 Eu–Pt (3.21 Å), 13.3 Pt–Pt (2.74 Å) and 6.7 Eu–Eu (3.35 Å) bonds per nm², for the two new faces together.", "The slab is bare and stoichiometric. A learned potential (PET-OMat) chose its cut and starting positions, from which r²SCAN relaxed it. A reconstruction may have been missed, and no other thickness was tried.", "The values leave out spin–orbit coupling.", "The remaining notes are on the crystal's structure and ground state.", "r²SCAN puts Eu's filled 4f levels too high, which narrows the gap of a compound of divalent Eu or closes it, and its volume can be 5% too small.", "r²SCAN can choose the wrong magnetic order in a metal."], "caution": "The crystal's structure or ground state is in some doubt; see the notes after the results.", "values": {"surface_energy_J_per_m2": 1.41, "work_function_eV": 3.46, "tensile_surface_stress_averaged_over_directions_N_per_m": 1.7, "outer_atoms_move_out_from_slab_middle_A": {"Pt": -0.21}, "moment_within_spheres_of_topmost_atoms_μB": {"Eu": 6.86}, "their_moment_within_spheres_in_the_crystal_μB": {"Eu": 6.82}}, "structure": {"origin_choice": 2, "cell": {"a": 7.744}, "sites": [["Eu", "8a", 0.125, 0.125, 0.125], ["Pt", "16d", 0.5, 0.5, 0.5]], "relaxed_in": "r²SCAN", "starting_structure": "a measured one from the Crystallography Open Database", "slab": {"atoms": 36, "thickness_A": 11.6, "surface_cell": {"a": 5.48, "b": 10.95, "gamma": 90.0}}}, "ground_state": {"method": "r²SCAN", "program": "dft", "energy_above_hull_meV_per_atom": 0, "magnetic_order": "ferromagnetic"}, "notes_on_the_results": {"notes": ["Another cut of this face gives 1.46 J/m², as the mean of its two sides.", "Another cut of this face gives 1.38 J/m².", "The remaining notes are on the crystal's structure and ground state.", "Spin–orbit coupling takes the ground state's density of states at the Fermi level from 1.00 to 1.24 per eV per atom. So large a change may come from a sharp peak, and is then unreliable."]}, "run_times": {"this_property": ["The learned potential PET-OMat, first guess at the structure, which DFT may not use (6 atoms): 11 s on 4 vCPUs (Intel Xeon).", "The learned potential PET-OMat, screening and relaxations of candidate slabs, 3 runs (at most 96 atoms): from 26 s (1 face) to 90 s (7 faces) on 16 vCPUs, summing to 2.7 min.", "r²SCAN relaxation in a fixed cell, 7 runs (spin-polarised, cell with vacuum): from 58 s (18 atoms, 49 k-points, 4 steps) to 2.7 min (36 atoms, 28 k-points, 5 steps) on 16 vCPUs (AMD EPYC), summing to 11 min.", "r²SCAN single point, 10 runs (spin-polarised): from 55 s (12 atoms, 833 k-points) to 3.0 min (36 atoms, 60 k-points, cell with vacuum) on 16 vCPUs, summing to 18 min.", "r²SCAN single point, 3 runs (6 atoms, spin-polarised): from 1.9 min (1,500 k-points) to 3.5 min (1,680 k-points) on 4 vCPUs (AMD EPYC), summing to 7.5 min.", "Together these used 9.0 vCPU-hours.", "These runs were for 7 cuts of its faces together."]}}